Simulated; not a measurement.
{"formula": "C19H16ClNO", "space_group": "P-1", "property": "electric field gradients and quadrupole couplings", "method": {"name": "r²SCAN+rVV10", "program": "dft", "known_error": "In our tests on 74 crystals, 83 quadrupole couplings of various elements lay typically 10% from the measured ones, and within 25% four times in five, though small ones can be far off."}, "notes": ["The gradients are for atoms at rest. Vzz is the tensor's principal value of largest size. A coupling is the size of eQVzz/h, for the isotope's tabulated quadrupole moment Q (Stone, IAEA, INDC(NDS)-0833, 2021). A site's number counts its element's sites in the structure's order.", "Our tests had no ²H, and no ¹⁴N in a molecule. Where water or a CH₃, NH₃ or NH₄ group turns, a measured coupling is an average, and can be far smaller.", "The remaining notes are on the crystal's structure and ground state.", "In a crystal of molecules, the gap in r²SCAN+rVV10 was typically 35 to 45% narrower than by G₀W₀ in our tests."], "caution": "Some of these results are doubtful; see the notes after them.", "values": {"sites": {"C1": {"Vzz_1e21_V_per_m2": 1.93, "asymmetry": 0.13}, "C2": {"Vzz_1e21_V_per_m2": -3.62, "asymmetry": 0.69}, "C3": {"Vzz_1e21_V_per_m2": 2.19, "asymmetry": 0.28}, "C4": {"Vzz_1e21_V_per_m2": 0.82, "asymmetry": 0.31}, "C5": {"Vzz_1e21_V_per_m2": 4.75, "asymmetry": 0.04}, "C6": {"Vzz_1e21_V_per_m2": -2.47, "asymmetry": 0.94}, "C7": {"Vzz_1e21_V_per_m2": 3.49, "asymmetry": 0.22}, "C8": {"Vzz_1e21_V_per_m2": 2.99, "asymmetry": 0.12}, "C9": {"Vzz_1e21_V_per_m2": -3.6, "asymmetry": 0.12}, "C10": {"Vzz_1e21_V_per_m2": 1.2, "asymmetry": 0.18}, "C11": {"Vzz_1e21_V_per_m2": 2.12, "asymmetry": 0.43}, "C12": {"Vzz_1e21_V_per_m2": 2.67, "asymmetry": 0.16}, "C13": {"Vzz_1e21_V_per_m2": 2.75, "asymmetry": 0.28}, "C14": {"Vzz_1e21_V_per_m2": 3.16, "asymmetry": 0.36}, "C15": {"Vzz_1e21_V_per_m2": 3.29, "asymmetry": 0.23}, "C16": {"Vzz_1e21_V_per_m2": 2.51, "asymmetry": 0.1}, "C17": {"Vzz_1e21_V_per_m2": 3.3, "asymmetry": 0.14}, "C18": {"Vzz_1e21_V_per_m2": 2.83, "asymmetry": 0.34}, "C19": {"Vzz_1e21_V_per_m2": 2.9, "asymmetry": 0.16}, "H1": {"Vzz_1e21_V_per_m2": 2.9, "asymmetry": 0.08, "isotope": "2H", "quadrupole_coupling_size_MHz": 0.201, "highest_NQR_line_MHz": 0.154}, "H2": {"Vzz_1e21_V_per_m2": 2.81, "asymmetry": 0.03, "isotope": "2H", "quadrupole_coupling_size_MHz": 0.195, "highest_NQR_line_MHz": 0.147}, "H3": {"Vzz_1e21_V_per_m2": 2.83, "asymmetry": 0.04, "isotope": "2H", "quadrupole_coupling_size_MHz": 0.196, "highest_NQR_line_MHz": 0.148}, "H4": {"Vzz_1e21_V_per_m2": 2.91, "asymmetry": 0.08, "isotope": "2H", "quadrupole_coupling_size_MHz": 0.201, "highest_NQR_line_MHz": 0.155}, "H5": {"Vzz_1e21_V_per_m2": 2.63, "asymmetry": 0.08, "isotope": "2H", "quadrupole_coupling_size_MHz": 0.182, "highest_NQR_line_MHz": 0.14}, "H6": {"Vzz_1e21_V_per_m2": 2.59, "asymmetry": 0.06, "isotope": "2H", "quadrupole_coupling_size_MHz": 0.179, "highest_NQR_line_MHz": 0.137}, "H7": {"Vzz_1e21_V_per_m2": 2.88, "asymmetry": 0.03, "isotope": "2H", "quadrupole_coupling_size_MHz": 0.199, "highest_NQR_line_MHz": 0.151}, "H8": {"Vzz_1e21_V_per_m2": 2.65, "asymmetry": 0.06, "isotope": "2H", "quadrupole_coupling_size_MHz": 0.183, "highest_NQR_line_MHz": 0.14}, "H9": {"Vzz_1e21_V_per_m2": 2.9, "asymmetry": 0.09, "isotope": "2H", "quadrupole_coupling_size_MHz": 0.201, "highest_NQR_line_MHz": 0.155}, "H10": {"Vzz_1e21_V_per_m2": 2.89, "asymmetry": 0.05, "isotope": "2H", "quadrupole_coupling_size_MHz": 0.199, "highest_NQR_line_MHz": 0.152}, "H11": {"Vzz_1e21_V_per_m2": 2.79, "asymmetry": 0.05, "isotope": "2H", "quadrupole_coupling_size_MHz": 0.193, "highest_NQR_line_MHz": 0.147}, "H12": {"Vzz_1e21_V_per_m2": 2.83, "asymmetry": 0.06, "isotope": "2H", "quadrupole_coupling_size_MHz": 0.196, "highest_NQR_line_MHz": 0.15}, "H13": {"Vzz_1e21_V_per_m2": 2.85, "asymmetry": 0.05, "isotope": "2H", "quadrupole_coupling_size_MHz": 0.197, "highest_NQR_line_MHz": 0.15}, "H14": {"Vzz_1e21_V_per_m2": 2.82, "asymmetry": 0.07, "isotope": "2H", "quadrupole_coupling_size_MHz": 0.195, "highest_NQR_line_MHz": 0.149}, "H15": {"Vzz_1e21_V_per_m2": 2.91, "asymmetry": 0.06, "isotope": "2H", "quadrupole_coupling_size_MHz": 0.201, "highest_NQR_line_MHz": 0.154}, "H16": {"Vzz_1e21_V_per_m2": 2.89, "asymmetry": 0.06, "isotope": "2H", "quadrupole_coupling_size_MHz": 0.199, "highest_NQR_line_MHz": 0.152}, "O": {"Vzz_1e21_V_per_m2": 16.9, "asymmetry": 0.58, "isotope": "17O", "quadrupole_coupling_size_MHz": 10.5, "highest_NQR_line_MHz": 2.97}, "N": {"Vzz_1e21_V_per_m2": -8.87, "asymmetry": 0.11, "isotope": "14N", "quadrupole_coupling_size_MHz": 4.38, "highest_NQR_line_MHz": 3.4}, "Cl": {"Vzz_1e21_V_per_m2": 34.6, "asymmetry": 0.1, "Vzz_axis": "towards a neighbouring C", "isotope": "35Cl", "quadrupole_coupling_size_MHz": 68.3, "highest_NQR_line_MHz": 34.2}}}, "structure": {"cell": {"a": 7.753, "b": 8.457, "c": 11.584, "alpha": 75.48, "beta": 80.02, "gamma": 83.1}, "sites": [["C", "2i", 0.0187, 0.3346, 0.1328], ["C", "2i", 0.0421, 0.748, 0.9394], ["C", "2i", 0.0619, 0.2157, 0.9588], ["C", "2i", 0.0718, 0.0473, 0.6454], ["C", "2i", 0.1506, 0.2023, 0.6431], ["C", "2i", 0.1898, 0.3852, 0.1022], ["C", "2i", 0.217, 0.4323, 0.2856], ["C", "2i", 0.231, 0.2682, 0.9286], ["C", "2i", 0.2451, 0.4374, 0.4902], ["C", "2i", 0.2613, 0.5198, 0.3677], ["C", "2i", 0.2786, 0.5134, 0.5787], ["C", "2i", 0.2945, 0.3542, -0.0025], ["C", "2i", 0.3112, 0.6851, 0.3334], ["C", "2i", 0.323, 0.7813, 0.2137], ["C", "2i", 0.3283, 0.6703, 0.5455], ["C", "2i", 0.3433, 0.7608, 0.4243], ["C", "2i", 0.3622, 0.9423, 0.1858], ["C", "2i", 0.3833, 0.9262, 0.3925], ["C", "2i", 0.3922, 1.0164, 0.2756], ["H", "2i", 0.0113, 0.1492, 0.905], ["H", "2i", 0.0305, 0.9266, 0.4119], ["H", "2i", 0.0126, -0.0075, 0.737], ["H", "2i", 0.0671, 0.6362, 0.7898], ["H", "2i", 0.0549, 0.2852, 0.685], ["H", "2i", 0.1459, 0.3234, 0.3294], ["H", "2i", 0.171, 0.9581, 0.6148], ["H", "2i", 0.2667, 0.1764, 0.6887], ["H", "2i", 0.2705, 0.4464, 0.6719], ["H", "2i", 0.316, 0.2394, 0.8507], ["H", "2i", 0.3008, 0.7261, 0.1436], ["H", "2i", 0.3583, 0.7267, 0.6135], ["H", "2i", 0.3678, 1.0131, 0.0934], ["H", "2i", 0.4258, 0.3959, 0.9724], ["H", "2i", 0.4007, 0.9828, 0.4634], ["H", "2i", 0.4197, 0.1441, 0.2529], ["O", "2i", 0.2019, 0.2814, 0.5183], ["N", "2i", 0.2566, 0.4719, 0.1698], ["Cl", "2i", 0.2558, 0.8081, 0.9001]], "relaxed_in": "r²SCAN+rVV10", "starting_structure": "a measured one from the Crystallography Open Database"}, "ground_state": {"method": "r²SCAN+rVV10", "program": "dft", "energy_above_hull_meV_per_atom": 224, "magnetic_order": "none"}, "notes_on_the_results": {"notes": ["By Löwdin's projections, Cl's p orbital along the axis of Vzz holds 1.28 electrons, and the two across it 1.94 each on average. These counts move charge from anions to cations, so they compare only between sites with like neighbours, and to about 0.03 electron. In our tests such counts followed large changes of a gradient, but not always those of about 10%.", "Where the asymmetry is near 1, Vzz's sign and axis say little.", "The remaining notes are on the crystal's structure and ground state.", "Its volume ends 8% smaller than in the measured structure from which it began. The calculation leaves out thermal and zero-point expansion."]}, "run_times": {"this_property": ["r²SCAN+rVV10 single point with electric field gradients (76 atoms, 72 k-points): 25 s on 16 vCPUs (AMD EPYC).", "r²SCAN+rVV10 single point (76 atoms, 72 k-points): 38 s on 16 vCPUs (AMD EPYC).", "Together these used 17 vCPU-minutes."]}}